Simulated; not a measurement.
{"formula": "Sc3CuAl3Sn2", "space_group": "P-62m", "property": "relaxed structure and formation energy", "method": {"name": "r²SCAN", "program": "dft", "known_error": "On alloys and other crystals with few anions or none in our tests, it missed measured formation enthalpies by 0.05 eV per atom and volumes by 1.5% on average. Its competing phases and elements may have used any of our builds. Put on one zero, their energies agreed within 0.13 meV per atom in nine of ten, but about one magnetic run in fifty ended in another state."}, "notes": ["A learned potential took the relaxation's first steps, and DFT finished it. No distortion of lower symmetry was looked for, except any that an order of spins or orbitals brings, so the crystal may be unstable against one.", "The values with spin–orbit coupling rest on a further run, with no atom moved. All the others leave it out.", "The hull is built from a list of measured and predicted phases of these elements, in the same method. Most of those were relaxed by a learned potential and then loosely by DFT, which in a few left the potential's cell as it was.", "In our tests the cohesive energies of 22 transition metals missed by 0.4 eV per atom on average, and a compound carries its elements' errors in proportion.", "The states at the Fermi level are averaged over about 0.1 eV.", "The formation energy is relative to hcp Sc (ferromagnetic in r²SCAN, unlike the real metal; the moments lower that metal by about 40 meV per Sc atom), fcc Cu, fcc Al and grey Sn.", "Our list of phases has no other structure of this formula, so none was compared.", "r²SCAN puts grey tin, the reference for Sn, about 0.1 eV per atom too far below white tin, the metal (against the real difference in Mehl et al., arXiv:2010.07168). So a metal's formation energy can be about 0.1 eV too high for each Sn atom, as our fit to measured intermetallics also finds, with a wide scatter. That changes its energy above the hull only where elemental Sn is a competing phase."], "structure": {"cell": {"a": 7.052, "c": 4.042}, "sites": [["Sc", "3f", 0.3841, 0, 0], ["Cu", "1a", 0, 0, 0], ["Al", "3g", 0.7743, 0, 0.5], ["Sn", "2d", "1/3", "2/3", 0.5]], "relaxed_in": "r²SCAN", "before_relaxation": {"source": "a calculated one from the Alexandria database", "space_group": "P-62m", "cell": {"a": 7.097, "c": 4.056}, "sites": [["Sc", "3f", 0.3854, 0, 0], ["Cu", "1a", 0, 0, 0], ["Al", "3g", 0.7737, 0, 0.5], ["Sn", "2d", "1/3", "2/3", 0.5]]}}, "values": {"formation_energy_eV_per_atom": -0.529, "energy_above_hull_meV_per_atom": 41, "cohesive_energy_eV_per_atom": 4.23, "band_gap_eV": 0.0, "states_at_fermi_level_per_eV_per_atom": 0.46, "unenhanced_sommerfeld_coefficient_mJ_per_K2_per_mol_of_atoms": 1.08, "density_g_per_cm3": 4.93, "volume_Å3_per_atom": 19.34, "magnetic_order": "none", "formation_energy_with_spin_orbit_eV_per_atom": -0.53, "band_gap_with_spin_orbit_eV": 0.0, "states_at_fermi_level_with_spin_orbit_per_eV_per_atom": 0.46, "dimensions_of_bonding": 3, "is_polar": false, "nearest_neighbours_Å": {"Cu–Al": 2.57, "Sc–Cu": 2.71, "Al–Sn": 2.81}, "neighbours": {"Sc": "1 Cu at 2.71 Å, 4 Sn at 2.98 Å and 6 Al (4 at 3.11 and 2 at 3.41 Å)", "Cu": "6 Al at 2.57 Å and 3 Sc at 2.71 Å", "Al": "2 Cu at 2.57 Å, 2 Al at 2.76 Å, 2 Sn at 2.81 Å and 6 Sc (4 at 3.11 and 2 at 3.41 Å)", "Sn": "3 Al at 2.81 Å and 6 Sc at 2.98 Å"}, "shortest_distances_of_other_pairs_Å": {"Sc–Sc": 3.8}, "lowest_mixture_of_other_formulas": [{"formula": "ScAl3", "space_group": "Pm-3m", "share_of_atoms": 0.444, "formation_energy_eV_per_atom": -0.481, "structure_is_from": "the Materials Project"}, {"formula": "ScCuSn", "space_group": "F-43m", "share_of_atoms": 0.333, "formation_energy_eV_per_atom": -0.607, "structure_is_by_analogy": true}, {"formula": "ScSn", "space_group": "I4_1/amd", "share_of_atoms": 0.222, "formation_energy_eV_per_atom": -0.695, "structure_is_by_analogy": true}], "energy_above_that_mixture_meV_per_atom": 41}, "notes_on_the_results": {"notes": ["No lower state came from starting with parallel or opposed spins."]}, "run_times": {"relaxation_and_ground_state": ["The learned potential PET-MAD, first guess at the structure, which DFT may not use (9 atoms): 10 s on 4 vCPUs (AMD EPYC).", "r²SCAN single point, 11 runs: from 8 s (9 atoms, 250 k-points, light settings) to 27 s (18 atoms, 5×5×5 k-mesh, spin-polarised, light settings) on 4 vCPUs (AMD EPYC), summing to 2.7 min.", "r²SCAN single point, 3 runs (18 atoms, spin-polarised, light settings): from 16 s (5×5×5 k-mesh) to 24 s (162 k-points) on 16 vCPUs (AMD EPYC), summing to 64 s.", "r²SCAN relaxation (9 atoms, 243 k-points, 5 steps): 18 s on 4 vCPUs (AMD EPYC).", "r²SCAN relaxation (9 atoms, 588 k-points, 4 steps): 10 s on 16 vCPUs (AMD EPYC).", "r²SCAN single point with band energies (9 atoms, 360 k-points, bands at 134 k-points): 9 s on 16 vCPUs (Intel Xeon).", "r²SCAN single point with density of states (9 atoms, 112 k-points, 896-point k-mesh for the density of states): 16 s on 4 vCPUs (AMD EPYC).", "r²SCAN+SOC single point with density of states (9 atoms, 112 k-points, 896-point k-mesh for the density of states): 19 s on 16 vCPUs (AMD EPYC).", "Together these used 41 vCPU-minutes."]}}